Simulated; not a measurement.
{"formula": "Sc3Pd2Zn", "space_group": "P4/mmm", "property": "electric field gradients and quadrupole couplings", "method": {"name": "r²SCAN", "program": "our DFT code", "known_error": "In our tests on 74 crystals, 83 quadrupole couplings of various elements lay typically 10% from the measured ones, and within 25% four times in five, though small ones can be far off."}, "notes": ["The gradients are for atoms at rest. Vzz is the tensor's principal value of largest size. A coupling is the size of eQVzz/h, for the isotope's tabulated quadrupole moment Q (Stone, IAEA, INDC(NDS)-0833, 2021). A site's number counts its element's sites in the structure's order.", "The gradient at Pd is what is left of large parts that cancel. In our repeats of gradients over 0.3 × 10²¹ V/m² that passed our other checks, our DFT code's and VASP's sizes differed by over a quarter at 3 of 36 sites of Pd and 12 of 55 of Pt."], "caution": "Some of these results are doubtful; see the notes after them.", "values": {"sites": {"Sc1": {"Vzz_1e21_V_per_m2": 0.68, "asymmetry": 0.0, "Vzz_axis": "along c", "isotope": "45Sc", "quadrupole_coupling_size_MHz": 3.64, "highest_NQR_line_MHz": 0.779}, "Sc2": {"Vzz_1e21_V_per_m2": 0.01}, "Pd": {"Vzz_1e21_V_per_m2": -2.31, "asymmetry": 0.0, "isotope": "105Pd", "quadrupole_coupling_size_MHz": 36.9, "highest_NQR_line_MHz": 11.1}, "Zn": {"Vzz_1e21_V_per_m2": 1.58, "asymmetry": 0.0, "isotope": "67Zn", "quadrupole_coupling_size_MHz": 4.66, "highest_NQR_line_MHz": 1.4}}}, "structure": {"cell": {"a": 3.321, "c": 9.809}, "sites": [["Sc", "1a", 0, 0, 0], ["Sc", "2g", 0, 0, 0.3301], ["Pd", "2h", 0.5, 0.5, 0.1655], ["Zn", "1d", 0.5, 0.5, 0.5]], "relaxed_in": "r²SCAN", "starting_structure": "a calculated one from the Open Quantum Materials Database"}, "ground_state": {"method": "r²SCAN", "program": "our DFT code", "energy_above_hull_meV_per_atom": 0, "magnetic_order": "none"}, "notes_on_the_results": {"notes": ["At Sc2, a coarser mesh of k-points changes the gradient by 244%.", "At Pd and Zn, a coarser mesh of k-points may change the gradient by up to a quarter, or by 0.04 × 10²¹ V/m² where it is small.", "At Sc2 the asymmetry comes out as 0.00, with Vzz along c, and 45Sc's coupling and highest NQR line as 0.067 and 0.014 MHz. Only Vzz is given as a value, and it shows only that the gradient is near zero, since in a metal so small a one may be mostly the k-mesh's noise."]}, "run_times": {"this_property": ["Our DFT code, r²SCAN single point with electric field gradients (6 atoms, 3,888 k-points): 15 s on 16 vCPUs (AMD EPYC).", "Our DFT code, r²SCAN single point with electric field gradients (6 atoms, 1,800 k-points): 21 s on 4 vCPUs (AMD EPYC).", "Together these used 5.4 vCPU-minutes."]}}